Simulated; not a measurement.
{"title": "Diffusion of Ti through ZrSi₂, by Zr vacancies", "series": ["Guests in ZrSi₂, on the Zr site", "Ti in silicides, on a metal's site"], "method": "Plane-wave PAW DFT in our DFT code, in a neutral periodic cell of the ideal crystal, of fixed size, at 0 K, with no zero-point energy or spin–orbit coupling. The learned potential PET-MAD-S 1.6 proposed starting structures, and gives none of the values. r²SCAN relaxed them with quicker settings: a 2×2×2 k-mesh, a smearing of 0.2 eV, coarser grids, larger cores for a host's late metals, and plane waves that fade out around 390 eV. r²SCAN's energies are single points at those structures, on a 5×5×5 mesh (interpolated from a coarser one) with that cutoff at 390 eV and a search for lower electronic and magnetic states, and are extrapolated from a smearing of 0.1 eV to none. PBEsol, RPBE and optB86b-vdW gave single points on the coarse mesh, with spin only where r²SCAN has moments and with those structures stretched to each one's own lattice, and take r²SCAN's correction for the mesh.", "search": "The potential found 26 forms and tried 140 paths between them. r²SCAN then made 26 relaxations, screened the saddles that could matter by single points, and made 19 climbing-image elastic bands, from bent starts. No saddle's vibrations were calculated. The search allows one vacancy, within 6.6 Å of the guest, and at most one host atom on a wrong site, so it leaves out clusters of vacancies. This is diffusion through the perfect lattice, while in a real film grain boundaries are often much faster.", "definitions": "The migration barrier is the highest saddle of the lowest path found on which the guest can travel without end, over the defect's lowest form. The pair has to travel as a whole, so the vacancy must also get round the guest, or leave it and come back. A binding energy is positive where the two attract. The activation energies are the highest saddle over the lone guest on its site, with and without the cost of making the vacancy, and hold at low temperature while few guests are paired. But where a vacancy costs less than the binding energy, most guests on these sites are paired in equilibrium, so the one with equilibrium vacancies counts from the pair, and equals the migration barrier. Clusters aren't allowed for. A guest that prefers another sort of site has to pay that difference too. A removed host atom goes to a reservoir at either of two limits. Each is where the host meets that pure element (hexagonal close-packed Zr; diamond-cubic Si) or, if that comes first, where the other element's vacancies cost nothing. Each method has its own limits, which are named as in r²SCAN. These are outer bounds, which ignore antisites, the host's other compounds and any that the guest would form. A relaxation volume is by how much the defect would swell the crystal at a fixed shape (which the bulk modulus also assumes), and directions are on the conventional cell's three axes.", "known_errors": "Against measurements, the main method's activation energies with equilibrium vacancies, taken at a pure element's chemical potential or midway between the two and not at these records' narrower limits, were 51% off on average (2.25 eV, and at worst 101% too high, for Mo in MoSi₂) for 10 cases in TiC, ZrC, NbC, NiAl, MoSi₂, TiSi₂, CoSi₂ and TiN, and 9 were too high. That misses our mark for the values. The other functionals erred alike. The cell's size and the search's limits explain a part. The rest, which wasn't tested, is probably that real samples are off stoichiometry, and diffuse by clusters of defects or along boundaries. So diffusion in a real film may be many decades faster. The barrier wasn't checked apart from the other terms. In tests, a final mesh 1.6 times as dense moved 9 barriers by 0.01 eV on average (0.4% of their size, and 0.03 eV at most), and 21 vacancies' formation energies by 0.03 eV on average (1.4% of their size, and 0.13 eV at most). Cells of twice the size moved 14 barriers by 0.09 eV on average (3.0% of their size, and 0.39 eV at most), and 12 vacancies' formation energies by 0.07 eV on average (2.3% of their size, and 0.29 eV at most). VASP in our DFT code's place moved 7 barriers by 0.01 eV on average (0.3% of their size, and 0.02 eV at most), and 4 vacancies' formation energies by 0.01 eV on average (0.3% of their size, and 0.02 eV at most). The search can miss a lower path or form. Of 53 routes that a test searched again, twice as hard and with other potentials, 4 ended with a saddle or a resting form over 0.1 eV lower, and 2 with one that much higher, by up to 23% of the barrier. Binding energies are less sure in proportion. The denser mesh moved 7 of them by 0.03 eV on average (9% of their size, and 0.06 eV at most), and the larger cells moved 10 by 0.04 eV (10%, and 0.14 eV at most).", "host": {"name": "ZrSi₂", "structure": "ZrSi₂ type (C49)", "space_group": "Cmcm (63)", "r²SCAN lattice constants, Å": [3.688, 14.868, 3.666], "r²SCAN bulk modulus, GPa": 133, "supercell": "120 sites, at least 13.93 Å from their images", "formation energy, eV per atom": {"r²SCAN": -0.66, "PBEsol": -0.76, "RPBE": -0.63, "optB86b-vdW": -0.67}, "r²SCAN mean Bader charges, e": {"Zr": 1.44, "Si": -0.72}, "r²SCAN chemical potentials, in eV from the pure elements'": {"Zr-rich (where Si vacancies cost nothing)": {"Zr": -0.4, "Si": -0.79}, "Si-rich": {"Zr": -1.99, "Si": 0.0}}}, "values": {"migration barrier, eV": {"r²SCAN": 4.96, "PBEsol": 5.36, "RPBE": 4.71, "optB86b-vdW": 4.98}, "vacancy's formation energy, eV": {"against pure Zr": {"r²SCAN": 3.59, "PBEsol": 3.58, "RPBE": 3.28, "optB86b-vdW": 3.44}, "Zr-rich (where Si vacancies cost nothing)": {"r²SCAN": 3.19, "PBEsol": 3.58, "RPBE": 3.05, "optB86b-vdW": 3.44}, "Si-rich": {"r²SCAN": 1.6, "PBEsol": 1.3, "RPBE": 1.39, "optB86b-vdW": 1.43}}, "activation energy with equilibrium vacancies, eV": {"Zr-rich (where Si vacancies cost nothing)": {"r²SCAN": 8.0, "PBEsol": 8.78, "RPBE": 7.62, "optB86b-vdW": 8.28}, "Si-rich": {"r²SCAN": 6.42, "PBEsol": 6.5, "RPBE": 5.96, "optB86b-vdW": 6.27}}, "binding energy of the lowest pair, eV": {"r²SCAN": 0.15, "PBEsol": 0.16, "RPBE": 0.13, "optB86b-vdW": 0.14}, "activation energy at a fixed concentration of vacancies, eV": {"r²SCAN": 4.81, "PBEsol": 5.2, "RPBE": 4.57, "optB86b-vdW": 4.84}, "r²SCAN binding energy of a pair 6.34 Å apart, partly with the quicker settings, eV": -0.07, "the path's highest hop that moves the guest": {"in which": "the guest moves 4.93 Å", "its top over the lowest pair, eV": {"r²SCAN": 4.96, "PBEsol": 5.36, "RPBE": 4.71, "optB86b-vdW": 4.98}}, "directions": "That barrier is for travel within the (0 1 0) plane or any equivalent. A vacancy that goes further than 6.6 Å from the guest wasn't tried, and might open more directions at that barrier.", "migration barrier in all three dimensions (an upper bound), eV": {"r²SCAN": 5.74, "PBEsol": 5.99, "RPBE": 5.51, "optB86b-vdW": 5.84}, "agreement": "r²SCAN, PBEsol, RPBE and optB86b-vdW put the migration barrier from 4.71 to 5.36 eV, a spread of 13% of r²SCAN's value."}, "rates": {"about": "Each is log₁₀ of a rate in s⁻¹, as ν exp(−E/kT) with that functional's energy. ν is 4.4 THz, the frequency in a sine-shaped well of the limiting hop's r²SCAN height, length and mass. That leaves out the entropy and the number of equivalent hops, which can add two or more decades, and an error of 0.1 eV is 0.75 decades at 400 °C.", "one pair's passages over the highest saddle": {"100 °C": {"r²SCAN": -54.4, "PBEsol": -59.7, "RPBE": -50.9, "optB86b-vdW": -54.6}, "400 °C": {"r²SCAN": -24.5, "PBEsol": -27.5, "RPBE": -22.6, "optB86b-vdW": -24.6}, "800 °C": {"r²SCAN": -10.7, "PBEsol": -12.5, "RPBE": -9.5, "optB86b-vdW": -10.7}}}, "the lowest form, in r²SCAN": {"form": "The guest is on a site of Zr, 0.03 Å from its centre. Empty site: Zr (3.7 Å from the guest).", "guest's nearest atoms' distances, Å": {"Si": [2.59, 2.59, 2.66, 2.66, 2.72, 2.75, 2.75, 2.75, 2.89, 2.9]}, "guest's Bader charge, e": 1.3, "guest's Bader volume, Å³": 10.4, "guest's moment, μB": 0.0, "relaxation volume, Å³": -15.7, "atoms around the guest (x y z from it, Å)": "Si -1.65 0.63 1.90; Si 1.65 0.63 1.90; Si 1.80 0.79 -1.79; Si -1.80 0.79 -1.79; Si 0.00 -1.97 1.88; Si 0.00 -2.08 -1.79; Si -1.81 -2.07 0.01; Si 1.81 -2.07 0.01; Si 1.82 2.25 0.07; Si -1.82 2.25 0.07"}, "the highest saddle, in r²SCAN": {"on a hop in which": "the guest moves 4.93 Å", "guest's nearest atoms' distances, Å": {"Si": [2.3, 2.33, 2.37, 2.39, 2.4], "Zr": [2.97, 2.98]}, "guest's Bader charge, e": 1.04, "guest's Bader volume, Å³": 10.6, "guest's moment, μB": 0.0, "relaxation volume, Å³": 13.1, "atoms around the guest (x y z from it, Å)": "Si 0.23 -0.95 2.09; Si -2.22 -0.68 -0.13; Si 0.17 -0.91 -2.18; Si 2.22 -0.88 -0.14; Si 0.12 2.40 -0.13; Zr -1.70 1.37 -2.01; Zr 2.01 1.35 1.73; Zr 2.01 1.37 -1.98"}, "path": {"about": "Energies here are r²SCAN's with the quicker settings, over form A, which is the lowest with the final ones. These hops can be repeated without end, and each round advances the guest by 1.84 Å along [1 0 0] on average.", "forms": {"A": {"energy, eV": 0.0, "form": "The guest is on a site of Zr, 0.03 Å from its centre. Empty site: Zr (3.7 Å from the guest)."}, "B": {"energy, eV": 0.19, "form": "The guest is on a site of Zr, 0.05 Å from its centre. Empty site: Zr (5.0 Å from the guest)."}}, "hops": [{"from": "B", "to": "B", "in which": "the guest moves 4.93 Å", "top, eV": 4.87}, {"from": "B", "to": "B", "in which": "an atom of Zr moves 3.67 Å", "top, eV": 4.73}]}, "run_times": ["r²SCAN relaxation of the perfect supercell, in our DFT code (120 atoms): 83 s on 16 vCPUs (AMD EPYC).", "r²SCAN single points at the full cutoff, on the fine mesh with a search for lower electronic states, and on the coarse mesh, in our DFT code, 11 runs (119 to 120 atoms): 27 to 34 s each on one H100.", "single points in PBEsol, RPBE, optB86b-vdW, in our DFT code, 4 runs (119 to 120 atoms): 9 to 39 s each on one H100.", "relaxations of a reference crystal or molecule in each functional, in our DFT code, 8 runs (2 to 8 atoms): 5 to 55 s each on 8 vCPUs (AMD EPYC).", "a search for forms and paths with the learned potential PET-MAD-S 1.6, which only proposes structures (119 atoms): 2,672 s on 8 vCPUs (Intel Xeon).", "a stretch of the search for the lowest path, which is many r²SCAN relaxations and elastic bands, in our DFT code (119 atoms): 477 s on one H100.", "a search for single sites' forms with the learned potential PET-MAD-S 1.6, which only proposes structures, 2 runs (119 to 120 atoms): 81 to 249 s each on 4 vCPUs (AMD EPYC, Intel Xeon).", "r²SCAN relaxations of one site, in our DFT code, 2 runs (119 to 120 atoms): 190 to 412 s each on 8 vCPUs (AMD EPYC, AMD EPYC 9755)."]}